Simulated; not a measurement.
{"subject": "A step of wet etching: the Ga–N bond of Ga(OH)₂(H₂O)–NHGa(OH)₂(H₂O), attacked in water by water, with 3 further water molecules", "context": "The cluster is a free molecule that stands for one site of GaN, with no lattice to hold it. A metal starts with at most four neighbours here, fewer than it has in many solids, and so may react far more easily than its film. Its levels include its uptake of water, which is taken to be fast, so they aren't like for like with a nonmetal's. It can take up only the case's own few waters, which it shares with any second metal, so it may still have too few. The etchant is met in rinses and every aqueous bath. Clusters and etchants are crossed systematically, so this needn't be a workable etch, and one step's rate isn't a film's etch rate.", "cluster_smiles": "[OH][Ga]([OH])(<-[OH2])[NH:2][Ga:1]([OH])([OH])<-[OH2]", "etchant_smiles": "[OH2:3]", "numbered_atoms": "1 is the centre, 2 leaves it, and 3 or an atom like it attacks. Protons on N, O, S and halogens are free to move, so the names are of the starting forms.", "total_charge": 0, "method": {"search": "A learned potential (OrbMol-v2), with a correction for the solvent that we fitted to DFT, searched at random for the complexes, intermediates and saddles, with protons passing directly or by way of the other molecules. It kept only paths on which the named etchant breaks the named bond, though a water may bind the centre too, and which leave the cluster's other bonds whole. So an attack by another of the molecules, on another bond or on a capping group may be faster. It also left out structures with a further bridge to a metal, which can be much lower. Most of that search ran on a quicker network that we taught to copy the potential, which then refined the lowest. A second search tried more of the waters on each metal, and other ways of sharing them and their protons, at the minima and saddles of the likelier paths, and a third did so again at those that then seemed to decide the barrier. DFT converged those that seemed clearly lower, and ωB97M-V chose among them. B3LYP-D4 binds each of a metal's ligands about 10 kJ/mol more weakly than ωB97M-V. That, and its liking for H₃O⁺, were then allowed for in choosing those forms, the paths and the side wells. All structures are closed shells, so no path by way of radicals, or of the solid's own electrons and holes, was searched.", "structures_and_vibrations": "B3LYP-D4 in PySCF, in a C-PCM continuum of water with SMD's radii (but at least 2 Å for metals), then converged the lowest candidates, followed each saddle downhill to both its ends by relaxations in short steps, and gave the vibrations, by differences of its forces. Its basis is def2-SVP on H to F, and def2-TZVP on heavier atoms without the main groups' f functions, with diffuse functions on N, chalcogens and halogens. Every structure, vibration and energy here is from DFT or beyond. ", "energies": "Final energies are single points by PySCF, in the def2-TZVPD basis with density fitting, in SMD's continuum of water at 25 °C, with SMD18's radii for Br and I and at least 2 Å for each metal. Elements past Kr have def2's scalar-relativistic core potentials, and there is no other relativity, no spin–orbit coupling and no counterpoise correction. The second continuum is C-PCM, with 1.2 times the van der Waals radii (1.32 Å for H, and at least 2.4 Å for metals) and no surface tensions. The values in a vacuum are on the same structures. There most ions with two or more negative charges don't bind their last electrons, which only the basis holds in. CCSD(T) is a composite estimate of its basis limit in a vacuum, with ωB97M-V's solvation energy added: Hartree–Fock in quadruple zeta, MP2's correlation extrapolated from triple and quadruple zeta (both by PySCF), and Psi4's DLPNO-CCSD(T) less its local MP2 in triple zeta, with its normal cut-offs, but for a tight one on pairs and looser ones on triples. The bases are jun-cc-pV(n+d)Z for H, B to F and Al to Cl, cc-pwCVnZ for the d block, and aug-cc-pwCVnZ less its highest diffuse shell for the heavier p block, with core potentials from Cu on. The d block's outer cores and the heavier p block's d shells are correlated, and other cores are frozen. On 14 small reactions of ours, the local approximation was 0.014 eV (0.6% of their mean size) from canonical CCSD(T) on average, and at most 0.04 eV (3%), and bound every complex a little too weakly.", "charges_and_bond_orders": "Charges, Wiberg's bond orders (both in intrinsic atomic orbitals) and frontier levels are ωB97M-V's in SMD. Atoms are numbered by their lines in that point's own structure, and angles are in degrees.", "free_energies": "A free energy adds to each method's energy the zero-point and thermal terms of a rigid rotor and harmonic oscillator, with Grimme's free-rotor entropy for soft modes, at 1 mol/L. Each state is the lowest arrangement that was found for it, with no symmetry number or entropy of conformers, so values are for one bond. Changes of conformer and of hydrogen bonds, the moves of protons away from an intermediate's centre or within the reactants' and products' complexes, and a metal's uptake of water are all taken to be fast.", "barriers_and_rates": "The barrier is the largest rise in free energy along the path, from the separate reactants, their complex, or any intermediate that is reached before that rise's top. B3LYP-D4, with estimated thermal terms, judges which minima off the path are so reached. But where such a minimum seemed deep enough to raise the barrier, and its way in lay within about 30 kJ/mol of that top, ωB97M-V at 25 °C settles it for all methods. Every method's barrier is along the path that is lowest by ωB97M-V, which needn't be its own lowest. Rates are Eyring's, with no tunnelling or recrossing. The continuum is that of pure water at 25 °C at every temperature, which is a rough stand-in for a hot or concentrated bath, and its own entropy is counted in the energy. Bringing molecules together costs a gas's entropy here, so a barrier from the separate reactants probably grows too fast with temperature, by roughly 15 kJ/mol in 100 K, and these rates give no reliable activation energy."}, "known_errors": "These calculations missed their check against measurements, in every method. On 31 measured rates of molecules in water, ωB97M-V's barriers are 13 kJ/mol (17%) off on average, which is over a hundredfold in rate. It orders 49 of 53 clearly different pairs of molecules' rates rightly, but its differences are about as far off as the measured ones are large. Against 19 etch rates of Si, Ge and their compounds, each taken as one site's barrier, it's 27 kJ/mol (30%) off, and orders only 16 of 21 clear pairs rightly, so it doesn't predict selectivities. Its 22 activation energies are 30 kJ/mol (51%) too low on average. No molecule tested an oxidation, fluoride's attack on Si, or any bond of Si or Ge but Si–O, and nothing tested HfO₂, ZrO₂, a low-k film or any III–V compound but AlN. For metals, ωB97M-V's barriers are 15 kJ/mol (29%) too low on average for eight exchanges on dissolved Al and Ga. Against nine etch rates of metals' oxides they are 44 (54%) too low, and order only 8 of 14 clear pairs rightly. In our own tests, three new searches in place of the one, with an earlier and less thorough way of following them up, moved 102 barriers by 4 kJ/mol (6%) on average, 13 of them by over 10, and by at most 26. Converging and vibrating the structures again in a triple-zeta basis on every atom moved 21 smaller cases' barriers by 1.2 kJ/mol (1.4%) on average, and by at most 4. The forces leave out the grid's response. Adding it, on a finer grid, moved 34 structures' free energies by 0.3 kJ/mol on average (0.4% of a typical barrier), and by at most 3.", "separate_reactants": {"about": "The zero of every level is the cluster alone at 1 mol/L, and the etchant together with its waters at 13.8 mol/L, which is pure water's 55.3 shared among such clusters, each in the continuum. The cluster's form has NH₂(Ga)(Ga) and OH(Ga) in place of the named form's NH(Ga)(Ga) and OH₂(Ga), since none was found that is clearly lower by ωB97M-V. Its metal has taken up no more water there, so the other levels include any that it then binds.", "cluster": {"centre": "Ga6", "centre's_charge": 1.39, "centre's_neighbours": [{"atoms": "Ga6–N5", "group": "NH₂(Ga), which leaves", "length_ang": 1.963, "bond_order": 0.54, "charge": -0.96, "hydrogen_bonds_accepted": 0}, {"atoms": "Ga6–O7", "group": "OH₂", "length_ang": 1.975, "bond_order": 0.42, "charge": -0.71, "hydrogen_bonds_accepted": 0, "angle_from_the_leaving_atom": 96}, {"atoms": "Ga6–O8", "group": "OH", "length_ang": 1.833, "bond_order": 0.71, "charge": -0.95, "hydrogen_bonds_accepted": 0, "angle_from_the_leaving_atom": 109}, {"atoms": "Ga6–O9", "group": "OH", "length_ang": 1.825, "bond_order": 0.74, "charge": -0.92, "hydrogen_bonds_accepted": 0, "angle_from_the_leaving_atom": 119}], "highest_filled_eV": -10.765, "lowest_empty_eV": 0.337}, "etchant_with_its_waters": {"molecules": "4 H₂O", "highest_filled_eV": -11.552}}, "mechanism": "hydrolysis, in which the metal's uptake of water isn't counted as a step of its own", "lowest_path_found": [{"point": "the reactants' complex", "molecules": "Ga₂H₉NO₆ + 4 H₂O", "free_energy_at_25_C_kJ_per_mol": {"ωB97M-V": -7.3, "PBE0-D3(BJ)": -17.8, "r²SCAN-D4": -17.4, "LC-ωPBE-D3(BJ)": -10.7, "ωB97M-V in C-PCM": -4.6}, "energy_without_thermal_terms_by_ωB97M-V_kJ_per_mol": -65.0, "centre": "Ga6", "centre's_charge": 1.37, "centre's_neighbours": [{"atoms": "Ga6–N5", "group": "NH₂(Ga), which leaves", "length_ang": 1.977, "bond_order": 0.51, "charge": -0.95, "hydrogen_bonds_accepted": 0}, {"atoms": "Ga6–O8", "group": "OH", "length_ang": 1.869, "bond_order": 0.6, "charge": -0.85, "hydrogen_bonds_accepted": 2, "angle_from_the_leaving_atom": 105}, {"atoms": "Ga6–O9", "group": "OH", "length_ang": 1.85, "bond_order": 0.7, "charge": -0.94, "hydrogen_bonds_accepted": 0, "angle_from_the_leaving_atom": 110}, {"atoms": "Ga6–O10", "group": "OH", "length_ang": 1.857, "bond_order": 0.65, "charge": -0.89, "hydrogen_bonds_accepted": 1, "angle_from_the_leaving_atom": 110}]}, {"point": "saddle 1", "what": "Between the two ends of its descents, Ga6–N5 breaks.", "unstable_mode_per_cm": "106i", "that_mode_mostly_changes": ["N5–Ga6"], "free_energy_at_25_C_kJ_per_mol": {"ωB97M-V": 53.2, "PBE0-D3(BJ)": 49.1, "r²SCAN-D4": 42.3, "LC-ωPBE-D3(BJ)": 57.9, "ωB97M-V in C-PCM": 40.8}, "energy_without_thermal_terms_by_ωB97M-V_kJ_per_mol": -1.5, "centre": "Ga6", "centre's_charge": 1.35, "centre's_neighbours": [{"atoms": "Ga6–N5", "group": "NH₂(Ga), which leaves", "length_ang": 2.903, "bond_order": 0.13, "charge": -0.99, "hydrogen_bonds_accepted": 0}, {"atoms": "Ga6–O7", "group": "OH", "length_ang": 1.846, "bond_order": 0.66, "charge": -0.89, "hydrogen_bonds_accepted": 1, "angle_from_the_leaving_atom": 74}, {"atoms": "Ga6–O8", "group": "OH₂", "length_ang": 1.938, "bond_order": 0.46, "charge": -0.73, "hydrogen_bonds_accepted": 0, "angle_from_the_leaving_atom": 81}, {"atoms": "Ga6–O9", "group": "OH", "length_ang": 1.867, "bond_order": 0.61, "charge": -0.84, "hydrogen_bonds_accepted": 1, "angle_from_the_leaving_atom": 78}, {"atoms": "Ga6–O10", "group": "OH", "length_ang": 1.874, "bond_order": 0.62, "charge": -0.89, "hydrogen_bonds_accepted": 1, "angle_from_the_leaving_atom": 174}]}, {"point": "the products' complex", "molecules": "GaH₆NO₃ + GaH₅O₄ + 3 H₂O", "free_energy_at_25_C_kJ_per_mol": {"ωB97M-V": -23.1, "PBE0-D3(BJ)": -31.1, "r²SCAN-D4": -35.6, "LC-ωPBE-D3(BJ)": -24.0, "ωB97M-V in C-PCM": -29.1}, "energy_without_thermal_terms_by_ωB97M-V_kJ_per_mol": -78.9, "centre": "Ga6", "centre's_charge": 1.38, "centre's_neighbours": [{"atoms": "Ga6–N5", "group": "NH₃(Ga), which leaves", "length_ang": 3.934, "bond_order": 0, "charge": -0.8, "hydrogen_bonds_accepted": 0}, {"atoms": "Ga6–O7", "group": "OH", "length_ang": 1.846, "bond_order": 0.67, "charge": -0.88, "hydrogen_bonds_accepted": 1}, {"atoms": "Ga6–O8", "group": "OH", "length_ang": 1.852, "bond_order": 0.66, "charge": -0.89, "hydrogen_bonds_accepted": 1}, {"atoms": "Ga6–O9", "group": "OH₂", "length_ang": 1.931, "bond_order": 0.47, "charge": -0.74, "hydrogen_bonds_accepted": 0}, {"atoms": "Ga6–O10", "group": "OH", "length_ang": 1.849, "bond_order": 0.65, "charge": -0.9, "hydrogen_bonds_accepted": 1}]}], "barrier": {"at_25_C_kJ_per_mol": {"ωB97M-V": 60.5, "PBE0-D3(BJ)": 66.8, "r²SCAN-D4": 59.6, "LC-ωPBE-D3(BJ)": 68.6, "ωB97M-V in C-PCM": 45.4}, "range_over_the_methods_kJ_per_mol": 23.2, "that_range_as_percent_of_ωB97M-V's_barrier": 38, "by_ωB97M-V_it_runs": "from the reactants' complex to saddle 1", "its_parts_by_ωB97M-V_kJ_per_mol": {"energy_in_a_vacuum": 39.8, "the_continuum": 23.8, "zero_point_energy": -5.4, "thermal_enthalpy": -2.0, "minus_T_times_entropy": 4.4}, "the_same_rise_by_the_structures'_B3LYP-D4_kJ_per_mol": 72.7}, "rates": [{"celsius": 25, "barrier_by_ωB97M-V_kJ_per_mol": 60.5, "log10_of_the_rate_per_second_in_pure_water": {"ωB97M-V": 2.2, "PBE0-D3(BJ)": 1.1, "r²SCAN-D4": 2.3, "LC-ωPBE-D3(BJ)": 0.8, "ωB97M-V in C-PCM": 4.8}}, {"celsius": 80, "barrier_by_ωB97M-V_kJ_per_mol": 63.2, "log10_of_the_rate_per_second_in_pure_water": {"ωB97M-V": 3.5, "PBE0-D3(BJ)": 2.9, "r²SCAN-D4": 4.0, "LC-ωPBE-D3(BJ)": 2.6, "ωB97M-V in C-PCM": 5.4}}, {"celsius": 160, "barrier_by_ωB97M-V_kJ_per_mol": 77.7, "log10_of_the_rate_per_second_in_pure_water": {"ωB97M-V": 3.6, "PBE0-D3(BJ)": 4.1, "r²SCAN-D4": 4.9, "LC-ωPBE-D3(BJ)": 3.0, "ωB97M-V in C-PCM": 5.1}}], "net_reaction": {"about": "That bond's reaction with the neutral reagent, between separate molecules in the continuum with no explicit water, each at 1 mol/L but for water, which is pure. The form of [OH][Ga]([OH])(<-[OH2])[NH][Ga]([OH])([OH])<-[OH2] that is used has NH₂(Ga)(Ga) and OH(Ga) in place of the named form's NH(Ga)(Ga) and OH₂(Ga), since none was found that is clearly lower by ωB97M-V. The form of [NH2][Ga]([OH])([OH])<-[OH2] that is used has NH₃(Ga) and OH(Ga) in place of the named form's NH₂(Ga) and OH₂(Ga), since none was found that is clearly lower by ωB97M-V. Against eight measured equilibria, ωB97M-V's net reactions are 28 kJ/mol (109%) too favourable for the four in which HF replaces a borate's OH, and 6 (47%) off on average for the rest.", "smiles": "O + [OH][Ga]([OH])(<-[OH2])[NH][Ga]([OH])([OH])<-[OH2] >> [NH2][Ga]([OH])([OH])<-[OH2] + [OH][Ga]([OH])([OH])<-[OH2]", "free_energy_at_25_C_kJ_per_mol": {"ωB97M-V": -13.1, "PBE0-D3(BJ)": -6.6, "r²SCAN-D4": -8.3, "LC-ωPBE-D3(BJ)": -10.7, "CCSD(T)": -15.6, "ωB97M-V in C-PCM": -5.0}, "energy_without_thermal_terms_by_ωB97M-V_kJ_per_mol": 18.6}, "starts_in_the_search": 11527, "series": ["M(OH)₂(H₂O)–NHM(OH)₂(H₂O), in which what changes is the element M", "Ga(OH)₂(H₂O)–NHGa(OH)₂(H₂O) with each etchant"], "structures_ang": {"the separate cluster": ["O -0.517 -1.581 -1.218", "Ga 0.485 -1.435 0.378", "O -0.716 -1.233 1.777", "O 1.844 -2.663 0.526", "N 1.234 0.393 0.251", "Ga -0.198 1.701 -0.057", "O -0.881 0.864 -1.710", "O -1.450 1.530 1.270", "O 0.253 3.384 -0.599", "H -0.039 -2.058 -1.913", "H -1.351 -1.961 1.838", "H 1.505 -3.556 0.693", "H -1.798 1.090 -1.943", "H 1.934 0.441 -0.496", "H -0.809 -0.175 -1.631", "H -1.407 0.604 1.590", "H 0.181 4.025 0.124", "H 1.729 0.631 1.117"], "the reactants' complex": ["O -0.234 -0.108 3.060", "Ga -0.841 0.241 1.351", "O -2.409 1.179 1.139", "O -1.092 -1.482 0.527", "N 0.590 1.225 0.465", "Ga 1.213 0.810 -1.366", "O -2.270 2.463 -1.309", "O -0.344 0.783 -2.398", "O 2.444 2.074 -1.924", "O 2.046 -0.849 -1.399", "O -1.970 -1.248 -1.900", "O 1.958 -1.689 2.898", "O 1.207 -2.614 0.413", "H -0.907 -0.528 3.617", "H -3.194 0.630 1.283", "H -0.210 -2.007 0.470", "H -1.478 -1.431 -0.413", "H 0.314 2.214 0.461", "H -1.586 1.912 -1.753", "H -0.157 0.906 -3.341", "H -2.386 2.024 -0.434", "H 2.063 2.965 -1.932", "H 3.010 -0.762 -1.449", "H 1.415 1.180 1.074", "H -1.391 -0.474 -2.160", "H -2.879 -0.910 -1.922", "H 1.178 -1.081 3.010", "H 2.734 -1.110 2.904", "H 1.577 -2.327 1.284", "H 1.598 -1.985 -0.257"], "saddle 1": ["O 1.633 2.081 -1.188", "Ga 0.866 1.263 -2.682", "O -0.978 1.982 -2.802", "O 1.719 1.859 -4.199", "N 0.469 -0.497 -2.150", "Ga -1.080 -0.184 0.286", "O -0.742 -1.992 0.136", "O 0.442 0.921 0.753", "O -2.127 0.715 -0.972", "O -2.039 -0.155 1.895", "O -1.161 -1.541 4.002", "O 2.190 -0.398 2.188", "O 0.738 -2.662 2.327", "H 1.648 3.049 -1.216", "H -1.528 1.536 -2.036", "H -0.059 -1.007 -2.862", "H 1.437 1.366 -4.985", "H 1.321 -1.038 -1.982", "H -0.258 -2.124 -0.694", "H 0.923 1.436 0.007", "H -1.064 2.946 -2.718", "H -2.895 1.134 -0.554", "H -1.529 -1.015 3.235", "H -2.279 0.745 2.159", "H -1.884 -2.123 4.281", "H 0.099 -2.377 3.023", "H 1.147 0.435 1.292", "H 3.017 -0.563 1.709", "H 0.233 -2.504 1.487", "H 1.740 -1.287 2.258"], "the products' complex": ["O -0.733 -2.882 -3.076", "Ga -0.369 -1.590 -1.812", "O 0.985 -0.481 -2.422", "O 0.031 -2.229 -0.109", "N -1.947 -0.401 -1.542", "Ga -0.091 1.013 1.624", "O -1.238 0.087 2.736", "O 0.916 2.420 2.286", "O 1.181 -0.368 1.175", "O -0.984 1.638 0.131", "O -2.211 -2.122 1.502", "O 2.175 3.221 -0.001", "O 2.734 0.587 -0.676", "H -1.275 -3.598 -2.710", "H 1.356 -0.785 -3.263", "H 0.735 -1.164 0.677", "H -2.718 -0.889 -1.076", "H -2.310 -0.026 -2.424", "H -1.957 0.647 3.064", "H 1.506 2.149 3.006", "H 1.869 -0.009 0.518", "H -0.789 -2.332 0.430", "H -0.432 2.248 -0.380", "H -1.661 0.402 -0.935", "H -1.896 -1.321 2.000", "H -2.320 -2.812 2.173", "H 2.959 3.763 0.173", "H 1.792 3.015 0.891", "H 2.126 0.268 -1.396", "H 2.566 1.552 -0.566"]}, "run_times": ["search by a learned potential (OrbMol-v2) plus a model of solvation (30 atoms): 789 s on 32 vCPUs (AMD EPYC).", "convergence of saddles, with the descents to their ends, by B3LYP-D4 in C-PCM water, in PySCF (30 atoms): 764 s on 16 vCPUs (AMD EPYC).", "relaxation of the lowest candidates by B3LYP-D4 in C-PCM water, in PySCF, 2 runs (30 atoms): 642 to 675 s each on 16 vCPUs (AMD EPYC, Intel Xeon).", "search by a learned potential (OrbMol-v2) plus a model of solvation, 10 runs (11 to 30 atoms): 32 to 903 s each on 16 vCPUs (AMD EPYC, Intel Xeon).", "vibrations by B3LYP-D4 in C-PCM water, in PySCF, 3 runs (30 atoms): 850 to 1,122 s each on 32 vCPUs (AMD EPYC, Intel Xeon).", "def2-TZVPD single points in PySCF, in four functionals in SMD water, and in ωB97M-V also in C-PCM and a vacuum, 3 runs (30 atoms): 940 to 1,096 s each on 8 vCPUs (Intel Xeon).", "relaxation of the lowest candidates by B3LYP-D4 in C-PCM water, in PySCF (18 atoms): 242 s on 8 vCPUs (Intel Xeon).", "vibrations by B3LYP-D4 in C-PCM water, in PySCF (18 atoms): 504 s on 16 vCPUs (AMD EPYC).", "relaxation of the lowest candidates by B3LYP-D4 in C-PCM water, in PySCF, 4 runs (3 to 12 atoms): 17 to 157 s each on 4 vCPUs (AMD EPYC, Intel Xeon).", "vibrations by B3LYP-D4 in C-PCM water, in PySCF, 4 runs (3 to 12 atoms): 7 to 235 s each on 4 vCPUs (AMD EPYC, Intel Xeon).", "search by a learned potential (OrbMol-v2) plus a model of solvation, 2 runs (3 to 10 atoms): 10 to 220 s each on 4 vCPUs (AMD EPYC).", "def2-TZVPD single points in PySCF, in four functionals in SMD water, and in ωB97M-V also in C-PCM and a vacuum, 5 runs (3 to 18 atoms): 18 to 418 s each on 4 vCPUs (AMD EPYC)."]}